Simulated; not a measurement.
{"property": "adsorption energy", "adsorbate": "MoO2Cl2", "adsorbate_name": "dichlorodioxomolybdenum", "adsorbate_formula": "Cl2MoO2", "surface": "bare Mo(110)", "series": ["Adsorption of compounds of Mo on bare Mo(110), changing the ligands", "Adsorption of MoO2Cl2 on the close-packed faces of bare metals, changing the metal", "Adsorption of MoO2Cl2 on the metals, nitrides and oxides that meet in selective deposition, changing the surface"], "definition": "The energy of the slab with one adsorbate, less those of the relaxed clean slab and the free adsorbate, so that a negative one means binding. It has no zero-point, thermal or spin–orbit term.", "method": "Plane-wave PAW DFT, with a dipole correction and Gaussian smearing of 0.2 eV, extrapolated to none. r²SCAN+rVV10 relaxed the slabs at a cutoff of 570 eV with a Γ-centred 3×3 mesh. rev-vdW-DF2 and vdW-DF2 each relaxed the lowest structure and its references again, with no search of its own (so a looser form may be lower in it) and with the slab scaled to its own lattice, at 510 eV (570 for vdW-DF2). The free adsorbate is in a box, at Γ with 0.01 eV of smearing. The DFT code's cutoffs are the middle of a smooth edge, and its single points have its search for lower electronic states. The slab's runs have no spin, and that with the adsorbate was tested for a magnetic state.", "slab": "The slab was cut from the bulk crystal, with 4 atomic layers. The lowest 2 are held at the bulk's places. Its cell has 64 Mo, and one adsorbate on one side, which is 0.89 per nm².", "search": "The learned potential PET-MAD with D3 and another learned potential proposed poses from 208 starts and 72 further moves. DFT took a few steps in 19 trials, and went on to relax 5. The search was for the whole molecule, and didn't look for its reactions, whose products may lie much lower. Whichever whole structure was lowest was relaxed further, with a tolerance of 0.005 eV/Å, and 1 that then reacted was dropped, with any similar ones. Starts were put in contact, so a barrier may lie between the gas and a structure here.", "known_errors": "Against 16 measured energies of NH₃ and small organic molecules on Cu, Ag, Au and Pt, r²SCAN+rVV10 failed our check. It missed them by 0.22 eV on average (31% of their mean), always binding too strongly, and changes between like cases by 0.22 eV (42%). The other methods' errors in the energies were 11% in rev-vdW-DF2, 34% in vdW-DF2 and 55% in RPBE (4 cases). None of those adsorbates had Cl or Mo. Against the RPA on its own structures, on Cu, Ru, Mo and TiN, r²SCAN+rVV10 bound molecules more strongly by 0.42 eV on average (44%, in 38 cases), and atoms and radicals by 0.45 eV (12%, in 17). rev-vdW-DF2 did so by 21% and 13%. In 70 random cases, two searches that were at least as thorough as this one differed by over 0.05 eV in five (by up to 1.2 eV, or about 50%), and in a sixth only one of them found a minimum with the molecule whole. So a lower structure is missed in a few per cent or more. In 25 cases, 1.3 to 2 times the area moved the energy by 0.02 eV on average (1%), and 0.19 at most. On ten metallic faces two more held layers moved CO's and O's energies by 0.06 eV on average (2%), and by 0.13 at most.", "doubts": ["Some of these results are doubtful; see the notes after them."], "adsorption_energy_eV": {"r²SCAN+rVV10": -4.91, "rev-vdW-DF2": -4.45, "vdW-DF2": -3.43}, "agreement": "The 3 functionals agree on the sign. They span 1.48 eV, or 30% of r²SCAN+rVV10's value.", "lower_product_from_another_start": {"about": "So in r²SCAN+rVV10 the whole adsorbate is at best metastable. The barrier to this wasn't calculated and may be high, and other products may lie lower.", "binding": "It is split into ClMo (bonded to the surface's Mo), 2 × O (bonded to the surface's Mo) and Cl (bonded to the surface's Mo). Within the adsorbate 2 Mo–O and 1 Mo–Cl bonds opened.", "energy_from_the_same_zero_eV": {"r²SCAN+rVV10": -5.89, "rev-vdW-DF2": -5.3, "vdW-DF2": -4.1}}, "in_r²SCAN+rVV10": {"geometry": {"about": "A bond here is a distance within 0.4 Å of the sum of two covalent radii, or 0.3 Å with H.", "binding": "Its Mo is bonded to 2 Mo of the surface; 2 of its O are each bonded to 1 Mo of the surface; 2 of its Cl are each bonded to 2 Mo of the surface.", "bonds_to_the_surface": {"adsorbate Mo (which had bonds to 2 Cl and 2 O) to surface Mo": {"ang": [2.49, 2.49], "bond_index_ICOBI": [0.94, 0.94]}, "adsorbate O (which had bonds to 1 Mo) to surface Mo": {"ang": [1.86, 1.86], "bond_index_ICOBI": [1.03, 1.03]}, "adsorbate Cl (which had bonds to 1 Mo) to surface Mo": {"ang": [2.55, 2.55, 2.71, 2.71], "bond_index_ICOBI": [0.25, 0.25, 0.2, 0.2]}}, "height_of_its_lowest_Mo_over_the_outermost_Mo_ang": 1.95, "its_most_changed_bonds_free_and_adsorbed_ang": {"Mo–O": [[1.675, 2.001], [1.675, 2.001]], "Mo–Cl": [[2.249, 2.544], [2.249, 2.544]]}, "largest_move_in_the_slab_but_for_H_ang": {"Mo": 0.42}, "shortest_distance_to_its_periodic_images_ang": 5.89}, "parts_of_the_energy_eV": {"straining_the_slab": 1.52, "straining_the_adsorbate": 8.22, "between_its_periodic_images_without_the_slab": 0.01, "joining_the_two_in_those_shapes": -14.66}, "rVV10's_term_within_the_whole_eV": -0.67, "bader_charges_e": {"net_on_the_adsorbate's_atoms": -2.13, "at_its_closest_bonds_before_and_after": {"adsorbate Mo (which had bonds to 2 Cl and 2 O)": [2.46, 1.2], "adsorbate O (which had bonds to 1 Mo)": [-0.75, -1.04], "adsorbate Cl (which had bonds to 1 Mo)": [-0.48, -0.62], "surface Mo": [-0.07, 0.17]}}, "dipole_of_the_free_adsorbate_debye": 1.22, "work_function_clean_and_covered_eV": [4.74, 4.69], "d_band_centre_of_the_clean_site_from_the_fermi_level_eV": {"Mo": -0.22}, "vibrations": {"about": "Harmonic and unscaled. The slab is fixed but for atoms bonded to the adsorbate (unless 6.5 or more times as heavy as their partner), so some modes are partly the slab's. The zero-point change is with all of it fixed. The adsorbed list has only modes with over 12% of their kinetic energy on the adsorbate. Modes against the surface are rough, and those under 100 cm⁻¹ aren't listed.", "free_per_cm": [1036, 1007, 458, 440, 344, 240, 207, 177, 117], "adsorbed_per_cm": [627, 610, 432, 381, 278, 270, 252, 240, 224, 207, 201, 185, 184, 183, 179, 170, 167, 160, 144, 136, 134, 130, 125, 112, 104, 103], "change_of_zero_point_energy_on_adsorption_eV": -0.01}, "structure": {"about": "In Å, from the slab's nearest atom, with z along the outward normal.", "cell_ang": [[10.891, 0.0, 0.0], [-3.63, 10.268, 0.0], [0.0, 0.0, 28.0]], "adsorbate": ["Mo -2.26 -1.26 1.57", "O -4.02 -2.19 1.76", "O -0.49 -0.34 1.76", "Cl -3.38 1.01 1.80", "Cl -1.13 -3.53 1.80"], "nearest_atoms_of_the_slab": ["Mo 0.00 0.00 0.00", "Mo -4.51 -2.53 0.00", "Mo -2.74 0.05 -0.48", "Mo -1.77 -2.58 -0.48", "Mo -3.67 2.60 -0.37", "Mo -0.84 -5.13 -0.37", "Mo 0.97 -2.57 -0.45", "Mo -5.48 0.04 -0.45", "Mo -0.86 2.58 -0.47", "Mo -3.65 -5.11 -0.47", "Mo 2.69 0.03 -0.41", "Mo -7.20 -2.56 -0.41"]}}, "as_the_other_functionals_relaxed_it": {"rev-vdW-DF2": {"lattice_longer_by_percent": 0.1, "bond_from_its_Mo_to_Mo_ang": 2.5}, "vdW-DF2": {"lattice_longer_by_percent": 2.7, "bond_from_its_Mo_to_Mo_ang": 2.58}}, "orbital_levels_from_the_vacuum_eV": {"about": "An empty level within 1.2 eV of the vacuum is left out.", "r²SCAN+rVV10": {"free_adsorbate": {"highest_filled": -8.68, "lowest_empty": -4.51}}}, "notes_on_the_results": {"doubts": ["It counts as whole, but has 2 Mo–O bonds stretched by over 18%, and so has gone part of the way to a reaction."]}, "runs_below": "They are those on the slab with its adsorbate, and any that ran out of memory. The references' had like inputs, and are left out with their warnings. The first steps were stopped after six on purpose, which the DFT code can call a failure.", "run_times": ["relaxations with a learned potential, and not DFT, 2 runs (69 atoms): 1 to 34 s each on one shared H100.", "anneals by molecular dynamics, and relaxations with a learned potential, and not DFT (69 atoms): 52 s on one shared H100.", "search for poses with the learned potential PET-MAD-S 1.6.0 and D3 (69 atoms): 780 s on 16 vCPUs (AMD EPYC).", "r²SCAN+rVV10 first steps from several poses in the DFT code, 6 runs (69 atoms): 271 to 1,435 s each on 8 vCPUs (AMD EPYC, Intel Xeon).", "r²SCAN+rVV10 relaxation, 6 runs (69 atoms): 295 to 2,101 s each on 8 vCPUs (AMD EPYC, AMD EPYC 9755).", "r²SCAN+rVV10 forces at displaced structures, for vibrations, in the DFT code, 2 runs (69 atoms): 11,387 to 15,180 s each on 8 vCPUs (AMD EPYC, AMD EPYC 9755).", "r²SCAN+rVV10 single point, 2 runs (69 atoms): 1,333 to 1,866 s each on 16 vCPUs (AMD EPYC 9755, Intel Xeon).", "r²SCAN+rVV10 single point (69 atoms): 360 s on 8 vCPUs (AMD EPYC).", "run in the DFT code that needed more memory: 310 s on 8 vCPUs (AMD EPYC).", "rev-vdW-DF2 relaxation, 2 runs (69 atoms): 324 to 367 s each on 8 vCPUs (AMD EPYC, AMD EPYC 9755).", "rev-vdW-DF2 single point, 2 runs (69 atoms): 136 to 166 s each on 8 vCPUs (AMD EPYC, AMD EPYC 9755).", "vdW-DF2 relaxation, 2 runs (69 atoms): 446 to 627 s each on 8 vCPUs (AMD EPYC, AMD EPYC 9755).", "vdW-DF2 single point, 2 runs (69 atoms): 94 to 129 s each on 16 vCPUs (AMD EPYC, AMD EPYC 9755)."]}